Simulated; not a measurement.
{"formula": "NaAlSiO4", "space_group": "Pca2_1", "property": "point defect", "of": {"defect": "Na vacancy", "site": ["Na", "4a", 0.0243, 0.0487, 0]}, "method": {"name": "DD-RSH-CAM supercell at one k-point, with the atoms held where r²SCAN left them after a search in PBEsol, and corrected for its size", "program": "VASP 6.6.1, with our DFT code for the band gap and the permittivities, and pydefect 0.10.1 for the correction"}, "notes": ["Charges from +1 to −1 were calculated, in a supercell of 112 atoms whose images lie 10.3 Å apart. There, at one mean-value k-point, away from Γ, VASP relaxed nine defect structures with PBEsol, and then, with r²SCAN, the best at each charge that the defect held. A relaxation stops, often at its first step in the second functional, once it is predicted to gain under 4 meV more in the first or 8 meV in the second, and that gain is counted. One that runs out of steps may have up to 50 meV left. The size correction (after Kumagai and Oba) uses a static permittivity of 4.6 to 5.6 by axis. Of two sites it is on the one that is lowest at a charge of −1, by 0.11 eV in PBEsol. Its other charges were started only there, and on another site its levels may differ.", "VASP then ran DD-RSH-CAM on four of the defect's structures and on the perfect cell, with the atoms held. Those are the states that were stable in r²SCAN or might become so, and the hybrid hasn't tested any other charge. The valence-band top is the perfect cell's highest level, moved by r²SCAN's step from its k-point to the true top, and the gap of 9.7 eV is DD-RSH-CAM's by our DFT code. DD-RSH-CAM's share of exact exchange falls from 100% at short range to 43% at long range, which is the inverse of the crystal's electronic permittivity, and is half way between at 0.4 Å.", "In our tests on nine oxides of Zn, Cd or main-group metals, DD-RSH-CAM's gap was always wider than the measured one, by 0.7 eV on average. So this gap may be too wide, and levels may lie nearer one edge or both than is given.", "The remaining notes are on the crystal's structure and ground state.", "The gap in r²SCAN is typically 20 to 30% too narrow, by our tests."], "caution": "Some of these results are doubtful; see the notes after them.", "values": {"host_band_gap_eV": 9.68, "stable_charges": [0, -1], "further_charges_may_be_stable": true, "transition_levels": [{"charges": "0/-1", "above_valence_band_eV": 2.93, "below_conduction_band_eV": 6.75}]}, "structure": {"cell": {"a": 10.259, "b": 5.16, "c": 13.999}, "sites": [["Na", "4a", 0.0243, 0.0487, 0], ["Na", "4a", 0.2123, 0.5582, 0.2476], ["Al", "4a", 0.0274, 0.9404, 0.7491], ["Al", "4a", 0.2203, 0.5472, -0.003], ["Si", "4a", 0.0312, 0.4412, 0.6224], ["Si", "4a", 0.2225, 0.0468, 0.3741], ["O", "4a", 0.0024, 0.856, 0.1515], ["O", "4a", -0.0075, 0.6241, 0.7124], ["O", "4a", 0.0575, 0.4882, 0.0296], ["O", "4a", 0.0708, 0.9875, 0.3482], ["O", "4a", 0.1837, 0.483, 0.5975], ["O", "4a", 0.1908, 0.9628, 0.7825], ["O", "4a", 0.2632, 0.8754, 0.4667], ["O", "4a", 0.2444, 0.3517, 0.3979]], "relaxed_in": "r²SCAN", "starting_structure": "a measured one from the Crystallography Open Database"}, "ground_state": {"method": "r²SCAN", "program": "our DFT code", "energy_above_hull_meV_per_atom": 0, "magnetic_order": "none"}, "notes_on_the_results": {"notes": ["As the Fermi level rises through the gap, the defect's charge goes from 0 to −1. (0/−1) lies 2.93 eV above the valence-band top and 6.75 eV below the conduction-band bottom. No positive state was found to be stable in the gap (but no starting structure put a second hole into the first one's distortion).", "Counting from the valence-band top, the study from r²SCAN's energies, in HSE06's gap of 6.5 eV, has (0/−1) at 1.95 eV. That puts (0/−1) 4.57 eV below HSE06's conduction-band bottom. That study's energy at a charge of 0 isn't plain r²SCAN's, whose self-interaction tends to spread a carrier. The trapped hole's energy is taken from its orbital, as calculated in the same structure without that carrier.", "At a charge of −1, its 4 nearest O (at first 2.33 to 2.40 Å away) move about 0.15 Å outwards. At a charge of 0, with one unpaired electron and 81% of the atoms' spin on one O, its 4 nearest O (at first 2.33 to 2.40 Å away) move by 0.1 to 0.3 Å outwards.", "At a charge of +1, DD-RSH-CAM leaves a force of 2.4 eV/Å, net of any in the perfect cell, on an atom of a localised state that misses being stable by 0.06 eV, so that state might gain up to some tenths of an eV by relaxing. With self-interaction taken out, the study in r²SCAN traps a hole 1.95 eV from the valence-band top, at a charge of 0. Methods can differ by half an eV or more on such a carrier, even on one structure."], "on_the_method": {"known_error": "This sort of defect wasn't checked systematically, but donors' levels deeper than 0.1 eV were 0.4 eV from measured ones on average, and anion vacancies' 0.2 eV."}}, "run_times": {"this_property": ["Our DFT code, r²SCAN DFPT permittivity and Born charges with their ground state (56 atoms, 16 k-points, further k-points of its own for the field's response): 72 s on 16 vCPUs (Intel Xeon).", "Our DFT code, RPA@r²SCAN dielectric matrix at one q-point with its ground state (56 atoms, 2 k-points, 3,091 empty bands, 100 eV screening cutoff): 10 min on 16 vCPUs (Intel Xeon).", "Our DFT code, DD-RSH-CAM single point (56 atoms, 8 k-points): 3.1 min on 32 vCPUs (Intel Xeon).", "Our DFT code, r²SCAN single point (56 atoms, 16 k-points): 35 s on 4 vCPUs (AMD EPYC).", "Our DFT code, HSE06 single point (56 atoms, 8 k-points): 2.1 min on 32 vCPUs (AMD EPYC).", "Our DFT code, r²SCAN single point with band energies (56 atoms, 32 k-points, bands at 4 k-points): 24 s on 16 vCPUs (AMD EPYC).", "Our DFT code, r²SCAN DFPT Γ-point phonons, permittivity and Born charges with their ground state (56 atoms, 16 k-points, further k-points of its own for the field's response): 3.6 min on 16 vCPUs (AMD EPYC).", "pydefect, finite-size charge corrections, 17 runs: 2 to 4 s each on 4 vCPUs, summing to 50 s.", "Its runs, timed or not, include those on the perfect crystal, and the semilocal search for the defect's structures."]}}